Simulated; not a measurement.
{"material": "amorphous Si₅₅B₄₅ oxynitride with 37% N", "nominal_atomic_percent": {"B": 18.02, "N": 22.19, "O": 37.78, "Si": 22.02}, "how_its_cells_were_made": "The learned potential PET-MAD-S 1.6 cooled 6 melts of about 100 atoms (starting temperature 4000 to 4400 K) at 110 to 120 K/ps, with its pressure corrected to DFT's, to 45% of their starting temperature, and then to 300 K in a few ps. VASP, in r²SCAN+rVV10 without spin, then relaxed each glass's atoms and volume at 0 K. Springs kept the hot anions from pairing. So fast a quench leaves more disorder than a real glass has, and the composition may really crystallise or unmix.", "caution": "Some of these results are doubtful; see the notes after them.", "cell": "Number 6 of 6. One cell's values scatter about the glass's.", "atoms_in_the_cell": {"B": 18, "N": 22, "O": 38, "Si": 22}, "structure": {"method": "A learned potential's quench, last relaxed in r²SCAN+rVV10 by our DFT code.", "cubic_cell_side_angstrom": 10.873, "positions_angstrom": {"B": [[4.8, 10.06, 3.41], [0.49, 9.92, 10.48], [4.61, 3.75, 1.13], [0.07, 3.89, 1.24], [2.09, 0.78, 9.37], [1.05, 3.92, 6.47], [3.66, 9.3, 8.06], [1.53, 8.15, 8.96], [5.59, 9.84, 0.08], [7.68, 1.34, 3.37], [7.32, 1.07, 7.37], [4.3, 2.47, 3.22], [8.82, 0.11, 7.64], [10.32, 9.87, 2.02], [9.77, 6.02, 0.98], [9.06, 4.53, 5.66], [9.38, 6.92, 5.32], [6.53, 7.45, 6.1]], "N": [[9.66, 7.23, 6.7], [3.01, 1.62, 9.05], [0.06, 10.58, 0.84], [9.47, 8.05, 4.44], [6.12, 9.51, 3.03], [7.15, 8.67, 6.67], [0.43, 8.54, 9.93], [2.02, 0.51, 5.02], [7.52, 10.83, 8.3], [0.33, 9.73, 3.23], [8.7, 1.48, 7.1], [0.63, 1.61, 2.92], [2.98, 8.53, 9.08], [8.98, 9.3, 2.03], [4.62, 2.45, 1.76], [3.76, 2.34, 6.43], [0.67, 4.32, 2.52], [7.69, 0.91, 2.16], [10.17, 6.64, 2.2], [1.24, 3.2, 5.25], [6.1, 0.84, 6.62], [3.01, 2.75, 3.68]], "O": [[7.46, 7.17, 2.74], [1.6, 3.41, 7.62], [8.7, 8.25, 8.96], [4.89, 6.39, 9.28], [3.93, 4.14, 8.42], [9.05, 6.87, 0.17], [6.9, 9.95, 0.4], [7.8, 1.71, 4.6], [0.77, 6.79, 4.34], [9.53, 3.38, 5.12], [1.49, 8.87, 5.36], [9.59, 9.95, 7.22], [6.17, 3.58, 6.19], [10.34, 6.13, 9.03], [6.52, 4.46, 8.66], [3.04, 9.92, 7.03], [0.34, 5.1, 6.6], [2.19, 6.48, 2.44], [4.09, 0.04, 2.62], [3.31, 6.84, 0.32], [8.48, 4.51, 6.89], [5.16, 8.58, 10.7], [5.07, 4.01, 10.75], [5.93, 7.43, 4.88], [4.15, 4.8, 1.89], [0.33, 2.68, 0.63], [5.03, 9.43, 8.12], [10.21, 0.73, 5.03], [1.15, 10.8, 9.58], [4.73, 0.05, 0.09], [6.56, 6.26, 6.77], [4.76, 7.21, 2.58], [5.25, 2.09, 4.19], [2.43, 1.04, 0.9], [9.06, 5.66, 4.87], [10.12, 4.77, 0.58], [1.3, 7.34, 7.88], [4.13, 9.63, 4.58]], "Si": [[6.89, 4.71, 7.11], [2.74, 9.92, 5.45], [9.17, 1.84, 5.51], [0.85, 1.25, 1.27], [3.65, 6.33, 1.81], [0.31, 8.39, 4.37], [4.02, 0.92, 1.25], [5.36, 2.2, 5.84], [8.75, 8.52, 7.36], [6.07, 7.81, 3.32], [0.01, 6.37, 7.54], [6.3, 10.05, 7.35], [2.6, 2.11, 5.24], [0.73, 6.02, 2.91], [0.6, 0.37, 4.06], [9.84, 7.49, 9.79], [7.43, 10.16, 1.91], [5.09, 4.78, 9.34], [1.32, 3.11, 3.5], [3.1, 2.84, 7.95], [4.09, 7.6, 10.02], [8.98, 7.77, 2.81]]}}, "density": {"method": "The volume that VASP's r²SCAN+rVV10 gave after the learned potential's quench.", "known_error": "It was 4% from the measured density (root mean square) in 45 oxide glasses and dense films.", "g_per_cm3": 2.23}, "thermal_conductivity": {"method": "Calculated by the harmonic theory of Allen and Feldman, in r²SCAN+rVV10 without spin, by our plane-wave PAW DFT code. That relaxed the cell's atoms again at its volume, to 0.003 eV/Å, and found its force constants by perturbation theory, at 500 eV and Γ. They were interpolated to 4×4×4 wavevectors, with the long-ranged forces of the Born charges. A mode's diffusivity sums its couplings to the others by the heat flux, and we gave that sum's delta function a Gaussian's standard deviation of 1.9 meV, which is four spacings of the lower half of the modes. The modes have Bose–Einstein statistics, and the structure is frozen at every temperature. Anharmonicity, the long free paths of sound waves, any electrons' heat and a film's interfaces are left out.", "known_error": "It usually reads low, and it failed its check on films. For about 55 bulk oxide glasses at room temperature, it gave a median 0.8 of the measured value, and 0.65 to 1.1 for eight in ten. About a quarter of those were measured as diffusivities, which we multiplied by our own heat capacities. For 19 oxide and nitride films the median was 0.8 too, but that range was 0.5 to 1.6, and it predicted the changes between one laboratory's films no better than assuming none. In–Zn and In–Ga–Zn oxides read 0.45 to 0.75, and no oxide of Hf or Zr could be checked. Other temperatures are nearly unchecked, and the cold values can be much lower still, as Si₃N₄'s was at 100 K.", "at_300_k_w_per_m_k": 0.865, "along_x_y_and_z_at_300_k_w_per_m_k": [0.828, 1.03, 0.737], "by_temperature_w_per_m_k": {"100 K": 0.387, "150 K": 0.558, "200 K": 0.688, "250 K": 0.787, "300 K": 0.865, "400 K": 0.977, "500 K": 1.05, "600 K": 1.1}}, "dielectric_response": {"method": "Perturbation theory in r²SCAN+rVV10 by our DFT code, on a shifted 2×2×2 mesh, with the ions' part from the harmonic modes at Γ. One soft mode can dominate that part in a cell.", "known_error": "These weren't themselves checked against measurements. In 356 oxide cells both constants were a median 2% above those of a method in VASP, whose static constant erred by about 25% against measured oxides. That one was 1.6 to 1.8 times too high for five of nine films with much La or Zr, and only 0.4 to 0.6 of the four highest measured constants, those of Nb₂O₅, SrTa₂O₆, LaLuO₃ and a bismuth borate.", "electronic_dielectric_constant": 2.61, "static_dielectric_constant": 4.53, "mean_born_charges_e": {"B": 2.09, "N": -1.96, "O": -1.72, "Si": 3.23}}, "notes_on_the_results": {"caution": ["In this cell, as last relaxed in r²SCAN+rVV10 by our DFT code, boron has only two neighbours within 2 Å at 2 of 18 sites. The learned potential's fast quench often leaves such atoms, which a real glass needn't have. In r²SCAN+rVV10, cells with them typically have a harmonic mode at 1,800 to 2,100 cm⁻¹, which cells without them lack."]}, "run_times": ["r²SCAN+rVV10 relaxation, perturbation theory with a field and Allen–Feldman sums in our DFT code (100 atoms): 371 s on 16 vCPUs (AMD EPYC)."]}